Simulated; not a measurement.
{"formula": "Fe2Pt5", "space_group": "C2/c", "property": "relaxed structure and formation energy", "method": {"name": "r²SCAN", "program": "our DFT code", "known_error": "On magnetic metals in our tests, it missed measured formation enthalpies by 0.08 eV per atom and volumes by 2% on average. Its competing phases and elements may have used any of our builds. Put on one zero, their energies agreed within 0.13 meV per atom in nine of ten, but about one magnetic run in fifty ended in another state."}, "notes": ["A learned potential took the relaxation's first steps, and DFT finished it. No distortion of lower symmetry was looked for, except any that an order of spins or orbitals brings, so the crystal may be unstable against one.", "The values with spin–orbit coupling rest on a further run, with no atom moved and the spins started along c. All the others leave it out. In our tests on six compounds, our DFT code and VASP differed by 0.01 eV per atom on average in the coupling's effect on the formation energy.", "The hull is built from a list of measured and predicted phases of these elements, in the same method. Most of those were relaxed by a learned potential and then loosely by DFT, which in a few left the potential's cell as it was.", "In our tests the cohesive energies of 22 transition metals missed by 0.4 eV per atom on average, and a compound carries its elements' errors in proportion.", "The states at the Fermi level are averaged over about 0.1 eV.", "A label such as Pt1 counts that element's sites, in the structure's order.", "The formation energy is relative to ferromagnetic bcc Fe and fcc Pt.", "Our list of phases has no other structure of this formula, so none was compared.", "r²SCAN puts the magnetic metals Cr, Fe and Co too low in energy beside many of their compounds, so one that has been made can seem unstable, most of all where that element is among its competing phases. In our tests, the formation energies of CoSb, Co₂P, Zr₂Co, HfCo₂, FeGe, FeSi and Cr₃Si lay about 0.1 to 0.2 eV per atom above measured ones, but those of Pt's alloys with Cr or Fe (CrPt₃, FePt, FePt₃ and Fe₃Pt) lay about as far below.", "r²SCAN can give a metal moments that are too large, or that the real one lacks, and can choose the wrong order."], "structure": {"cell": {"a": 12.353, "b": 4.706, "c": 7.076, "beta": 93.64}, "sites": [["Fe", "8f", 0.078, 0.1802, 0.105], ["Pt", "4e", 0, 0.7011, 0.25], ["Pt", "8f", 0.1298, 0.3196, 0.4565], ["Pt", "8f", 0.2143, 0.1708, 0.8199]], "relaxed_in": "r²SCAN", "before_relaxation": {"source": "a calculated one from the Alexandria database", "space_group": "C2/c", "cell": {"a": 12.36, "b": 4.754, "c": 7.121, "beta": 93.53}, "sites": [["Fe", "8f", 0.0762, 0.1739, 0.1049], ["Pt", "4e", 0, 0.6951, 0.25], ["Pt", "8f", 0.1314, 0.3229, 0.4572], ["Pt", "8f", 0.2138, 0.1684, 0.8207]]}}, "values": {"formation_energy_eV_per_atom": -0.239, "energy_above_hull_meV_per_atom": 64, "cohesive_energy_eV_per_atom": 5.63, "band_gap_eV": 0.0, "states_at_fermi_level_per_eV_per_atom": 0.68, "unenhanced_sommerfeld_coefficient_mJ_per_K2_per_mol_of_atoms": 1.61, "density_g_per_cm3": 17.59, "volume_Å3_per_atom": 14.66, "magnetic_order": "ferromagnetic", "kind_of_order_is_decided_in_this_method": true, "net_moment_μB_per_formula_unit": 8.5, "formation_energy_with_spin_orbit_eV_per_atom": -0.221, "band_gap_with_spin_orbit_eV": 0.0, "states_at_fermi_level_with_spin_orbit_per_eV_per_atom": 0.64, "dimensions_of_bonding": 3, "is_polar": false, "nearest_neighbours_Å": {"Fe–Pt": 2.61}, "neighbours": {"Fe": "10 Pt at 2.61 to 2.85 Å and 2 Fe at 2.90 Å [anticuboctahedron]", "Pt1": "6 Fe (2 at 2.68, 2 at 2.69 and 2 at 2.85 Å) and 6 Pt (2 at 2.70, 2 at 2.73 and 2 at 2.76 Å) [anticuboctahedron]", "Pt2": "4 Fe (1 at 2.61, 1 at 2.66 and 2 at 2.67 Å) and 8 Pt at 2.70 to 3.06 Å [anticuboctahedron]", "Pt3": "3 Fe (1 at 2.68, 1 at 2.71 and 1 at 2.75 Å) and 9 Pt at 2.72 to 2.92 Å [anticuboctahedron]"}, "lowest_mixture_of_other_formulas": [{"formula": "FePt3", "space_group": "Pm-3m", "share_of_atoms": 0.857, "formation_energy_eV_per_atom": -0.297, "structure_is_from": "the Materials Project"}, {"formula": "FePt", "space_group": "P4/mmm", "share_of_atoms": 0.143, "formation_energy_eV_per_atom": -0.341, "structure_is_from": "the Materials Project"}], "energy_above_that_mixture_meV_per_atom": 64}, "run_times": {"relaxation_and_ground_state": ["The learned potential PET-OMat, first guess at the structure, which DFT may not use (14 atoms): 11 s on 4 vCPUs (AMD EPYC).", "Our DFT code, r²SCAN single point, 16 runs: from 20 s (14 atoms, 240 k-points, light settings) to 5.0 min (28 atoms, 120 k-points, spin-polarised, light settings) on 4 vCPUs, summing to 24 min.", "Our DFT code, r²SCAN single point, 2 runs (28 atoms, 120 k-points, spin-polarised, light settings): 4 s each on one H100 GPU.", "Our DFT code, r²SCAN single point, 2 runs (spin-polarised): 87 s (14 atoms, 480 k-points) and 95 s (56 atoms, 72 k-points, light settings) on 16 vCPUs.", "Our DFT code, r²SCAN relaxation (14 atoms, 192 k-points, spin-polarised, 6 steps): 47 s on 16 vCPUs (AMD EPYC).", "Our DFT code, r²SCAN relaxation (28 atoms, 96 k-points, spin-polarised, 5 steps): 4 s on one H100 GPU.", "Our DFT code, r²SCAN relaxation (14 atoms, 192 k-points, spin-polarised, 5 steps): 2.1 min on 4 vCPUs (Intel Xeon 6975P-C).", "Our DFT code, r²SCAN single point (14 atoms, 240 k-points, spin-polarised, light settings): 2.2 min on 4 vCPUs (Intel Xeon Platinum 8488C).", "Our DFT code, r²SCAN single point with band energies (14 atoms, 480 k-points, bands at 315 k-points, spin-polarised): 51 s on 16 vCPUs (AMD EPYC).", "Our DFT code, r²SCAN single point with density of states (14 atoms, 108 k-points, 864-point k-mesh for the density of states, spin-polarised): 41 s on 16 vCPUs (AMD EPYC).", "Our DFT code, r²SCAN+SOC single point with density of states (14 atoms, 108 k-points, 864-point k-mesh for the density of states): 7.8 min on 16 vCPUs (AMD EPYC).", "Together these used 5.4 vCPU-hours and 12 s of an H100."]}}